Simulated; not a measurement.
{"formula": "NaBiMnF6", "space_group": "P-31c", "property": "band gap", "method": {"name": "HSE06, without phonons or spin–orbit coupling, but for the values that name the coupling", "program": "dft", "known_error": "In our tests on 44 magnetic insulators of 3d metals, HSE06 missed the measured gap, mostly an edge of absorption, by 0.7 eV on average, and was usually too wide."}, "notes": ["Whether the gap is direct is judged in the zone of the magnetic cell, which is twice as large as the crystal's primitive cell and folds its bands.", "Excitations within a partly filled d shell can absorb light far below this gap.", "That is with the moments along c, and is only an estimate, since a magnet's band edges may be other states in the two methods.", "The remaining notes are on the crystal's structure and ground state.", "r²SCAN+U can choose the wrong magnetic order, or give one to a crystal that really has none."], "caution": "The crystal's structure or ground state is in some doubt; see the notes after the results.", "values": {"band_gap_eV": 4.78, "gap_type": "indirect", "least_direct_gap_eV": 4.86, "band_gap_with_spin_orbit_eV": 4.03, "sizes_of_the_largest_moments_within_atomic_spheres_μB": {"Mn": 4.27}}, "structure": {"cell": {"a": 5.575, "c": 9.912}, "sites": [["Na", "2c", "1/3", "2/3", 0.25], ["Bi", "2b", 0, 0, 0], ["Mn", "2d", "2/3", "1/3", 0.25], ["F", "12i", 0.0211, 0.3453, 0.6324]], "relaxed_in": "r²SCAN+U (U = 1.7 eV on Mn)", "starting_structure": "a calculated one from the Alexandria database"}, "ground_state": {"method": "r²SCAN+U", "program": "dft", "energy_above_hull_meV_per_atom": 41, "band_gap_eV": 3.83, "band_gap_with_spin_orbit_eV": 3.08, "magnetic_order": "antiferromagnetic"}, "notes_on_the_results": {"notes": ["The gap with spin–orbit coupling is HSE06's, less the 0.75 eV that the coupling takes from the gap in r²SCAN+U on this structure.", "The remaining notes are on the crystal's structure and ground state.", "The ground state's band edges weren't searched for again with spin–orbit coupling, so its gap with that may be too wide."]}, "run_times": {"this_property": ["HSE06 single point with band energies (36 atoms, 12 k-points, bands at 8 k-points, spin-polarised): 3.1 min on 16 vCPUs (Intel Xeon)."]}}